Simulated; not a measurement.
{"layers_of": "(CH3)3CN", "formula": "C4H9N", "series": "Only the coverage changes.", "face": "tetragonal MoSi₂(112)", "about": "Part of a network of reactions for the thermal atomic layer deposition of MoSi2 on itself. The slab was cut from the crystal at rev-vdW-DF2's lattice (a = 3.215, c = 7.867 Å), and is 8.3 Å thick, with its lowest 57% of atoms held and Si outermost. In rev-vdW-DF2 it had the lowest surface energy of 19 endings of 9 low-index faces that aren't polar, each in its smallest cell, at chemical potentials midway between those of the film's equilibria with its two neighbouring solids. In rev-vdW-DF2's tests of this slab with Cl, CO and an adatom, a finer k-mesh than the energies' moved an energy of adsorption by up to 0.02 eV (1.8%), a wider cell (where the site was the same) by 0.03 eV (2.3%), and more held layers by 0.09 eV (7.4%), where the percentages are of those energies' mean size. Its outer atoms shift off their symmetric places, in patterns that lie within 0.02 eV a cell of one another. The film is taken to be this form of the crystal, though it may grow in another, or be amorphous.", "method": "Plane-wave PAW DFT in our DFT code. rev-vdW-DF2 made the structures and vibrations, from starts that learned potentials proposed, and r²SCAN+rVV10, optB88-vdW and RPBE are single points on those structures. optB88-vdW is close kin to rev-vdW-DF2, so their agreement shows little. RPBE has no dispersion, so it binds large fragments too weakly, to the slab and to each other. A star marks what is adsorbed. Energies are electronic, with no zero-point energy unless they say so. PET-MAD ran with D3 dispersion. The slab is Mo24Si60, with its lowest 48 atoms held, in a cell of 1.24 nm² by 27.5 Å, with a dipole correction. Its k-mesh is 2×2 shifted for structures and 3×3 for energies, which are extrapolated from a Gaussian smearing of 0.2 eV. Each energy had a search for lower electronic states. rev-vdW-DF2's also tested for a magnet, and the other methods have spin only where it found one. Each layer is the lowest that was found with every copy whole and touching the slab, and with no atom of the slab over about 1.8 Å from its site. It has to repeat with the cell, so an order that doesn't fit is missed. Copies may not come within bonding distance, of about 1.25 single bonds, except by metal, Si or B atoms, or as bare P. Nothing here tests a layer against breaking up, or against a compound of the film. The cell holds only a few copies, and some counts can't pack evenly in it. So where the binding jumps, and by how much, depends on the cell as well as on the ligand. ", "known_errors": ["Against 9 binding energies of H, O and small molecules on Ru, Rh and Ir, derived from measurements, the mean absolute error was 0.33 eV (29% of the mean size) in rev-vdW-DF2, 0.49 (43%) in r²SCAN+rVV10, 0.33 (29%) in optB88-vdW and 0.29 (25%) in RPBE. In rev-vdW-DF2, all of them were too strong. RPBE's error is mostly that of NH₃ and two alkanes, which it binds too weakly or not at all. In rev-vdW-DF2, 7 differences between them of over 0.2 eV (0.61 on average) were 25% off, and 100% had the right sign. So rev-vdW-DF2 missed our pass mark (0.2 eV and 25%, with differences under 50% off and 85% right in sign). Trends between faces are barely tested. No measured case had a halogen, a precursor or a large ligand, or was on Mo or a compound.", "Against the 7 densest layers seen in vacuum on Ru and Rh, the mean absolute error was 0.10 of a layer (17% of the mean size) in rev-vdW-DF2, 0.14 (23%) in r²SCAN+rVV10, 0.10 (17%) in optB88-vdW and 0.08 (14%) in RPBE. Ours end where one more molecule binds by under 30 kT, partly at assumed temperatures, and Cl's and Br's were 56% and 31% too dense in rev-vdW-DF2, though slow sticking may limit the measured ones. Against 2 measured falls of binding with coverage on Ru, the mean absolute error was 0.18 eV (41% of the mean size) in rev-vdW-DF2, 0.15 (34%) in r²SCAN+rVV10, 0.18 (40%) in optB88-vdW and 0.07 (16%) in RPBE. So rev-vdW-DF2 met our pass mark (20% in the layers, and 0.2 eV and 50% in the falls). No measured case was of a large ligand, or on Mo or a compound.", "For 42 random fragments and faces, a search twice as long from another seed differed by 0.010 eV a copy on average over 216 counts (4% of their mean change with coverage), and 0.24 at worst, where no atom of the slab had moved by over 0.8 Å. Where one had, it was 0.037 eV a copy on average over 69 counts (11% of their mean change with coverage), and 0.23 at worst.", "In 54 random cases with no spin in the narrower cells, VASP's r²SCAN+rVV10 gave the changes in a copy's mean energy with coverage within 0.011 eV of this program's on average (2.4% of their mean size), and 0.05 eV at worst."], "search": "At each count the learned potential PET-MAD began 48 to 96 relaxations, of ordered and random arrangements and of changes to the lowest. Another learned potential also ranked the lowest, with short anneals. DFT relaxed up to 4 of each count, and a lower one may exist.", "reaction": "4 CH4(g) + NH3(g) → (CH3)3CN* + 5 H2(g)", "how_to_read": "A further copy's energy is the mean for those added since the row before. Structures have z from the clean slab's highest atom, and leave out H. Distances between copies leave out H.", "clean_face_in_rev-vdW-DF2": {"sides_Å": [[12.86, 0.0], [-3.22, 9.64]], "repeats_of_its_smallest_cell": 6, "work_function_eV": 4.58, "highest_atoms_Å": "Si 4.80 4.79 -1.60; Si 8.02 1.57 -1.60; Si 11.23 4.79 -1.60; Si 1.59 1.57 -1.60; Si 1.59 8.00 -1.60; Si 8.01 8.00 -1.60; Mo 7.24 4.02 -1.16; Mo 10.45 0.81 -1.16; Mo 0.81 4.02 -1.16; Mo 4.02 0.81 -1.16; Mo 4.02 7.24 -1.16; Mo -2.41 7.24 -1.16; Si 6.43 6.37 -0.47; Si 9.65 3.15 -0.47; Si 0.00 6.37 -0.47; Si 3.22 3.15 -0.47; Si 3.21 9.58 -0.47; Si 9.64 9.58 -0.47; Si 5.81 2.31 0.00; Si 5.81 8.74 0.00; Si -0.62 2.31 0.00; Si -0.62 8.74 0.00; Si 2.60 5.52 0.00; Si 9.03 5.52 0.00"}, "layers": [{"copies": 1, "per_nm²": 0.8, "each_further_copy_eV": {"rev-vdW-DF2": 1.7, "r²SCAN+rVV10": 2.06, "optB88-vdW": 1.59, "RPBE": 3.59, "range": "2.00 eV, 89% of their mean size (0.47 eV without RPBE)", "signs": "agree"}, "in_rev-vdW-DF2": {"copies_by_their_bonds": {"N to 1 Mo and 2 Si": 1}, "bonds_to_the_slab_Å": {"N–Mo": "2.31", "N–Si": "1.80 to 1.84"}, "mean_bader_charge_e": -1.42, "work_function_eV": 4.06, "largest_move_of_a_slab_atom_Å": 0.43, "structure_Å": "C 4.34 3.53 2.73; C 3.86 2.22 2.09; C 4.64 1.04 2.67; C 2.37 2.03 2.37; N 4.12 2.32 0.60"}}, {"copies": 2, "per_nm²": 1.6, "each_further_copy_eV": {"rev-vdW-DF2": 1.78, "r²SCAN+rVV10": 2.12, "optB88-vdW": 1.65, "RPBE": 3.8, "range": "2.15 eV, 92% of their mean size (0.47 eV without RPBE)", "signs": "agree"}, "mean_of_all_copies_eV": {"rev-vdW-DF2": 1.74, "r²SCAN+rVV10": 2.09, "optB88-vdW": 1.62, "RPBE": 3.69}, "in_rev-vdW-DF2": {"copies_by_their_bonds": {"N to 1 Mo and 2 Si": 2}, "bonds_to_the_slab_Å": {"N–Mo": "2.32", "N–Si": "1.80 to 1.84"}, "to_the_nearest_other_copy_Å": "3.95", "mean_bader_charge_e": -1.44, "work_function_eV": 3.66, "largest_move_of_a_slab_atom_Å": 0.46, "structure_Å": "C 1.10 4.64 2.69; C 2.27 3.85 2.10; C 2.09 2.36 2.39; C 3.59 4.34 2.72; N 2.34 4.11 0.60; C 7.53 4.64 2.69; C 8.70 3.85 2.10; C 8.52 2.36 2.39; C 10.02 4.34 2.72; N 8.77 4.11 0.60"}}, {"copies": 3, "per_nm²": 2.4, "each_further_copy_eV": {"rev-vdW-DF2": 2.21, "r²SCAN+rVV10": 2.47, "optB88-vdW": 2.06, "RPBE": 4.49, "range": "2.43 eV, 87% of their mean size (0.41 eV without RPBE)", "signs": "agree"}, "mean_of_all_copies_eV": {"rev-vdW-DF2": 1.9, "r²SCAN+rVV10": 2.22, "optB88-vdW": 1.77, "RPBE": 3.96}, "in_rev-vdW-DF2": {"copies_by_their_bonds": {"N to 1 Mo and 2 Si": 3}, "bonds_to_the_slab_Å": {"N–Mo": "2.31 to 2.37", "N–Si": "1.80 to 1.86"}, "to_the_nearest_other_copy_Å": "3.08 to 3.54", "mean_bader_charge_e": -1.46, "work_function_eV": 3.38, "largest_move_of_a_slab_atom_Å": 0.44, "structure_Å": "C -4.21 8.02 2.29; C -2.71 8.22 2.12; C -1.94 6.96 2.52; C -2.29 9.33 3.08; N -2.37 8.63 0.68; C 7.55 0.52 2.67; C 7.17 -0.86 2.11; C 8.13 -1.90 2.71; C 5.72 -1.18 2.47; N 7.36 -0.84 0.61; C 3.40 4.54 2.79; C 2.20 3.88 2.10; C 0.91 4.50 2.65; C 2.22 2.39 2.37; N 2.31 4.12 0.61"}}, {"copies": 4, "per_nm²": 3.2, "each_further_copy_eV": {"rev-vdW-DF2": 2.77, "r²SCAN+rVV10": 3.01, "optB88-vdW": 2.6, "RPBE": 5.16, "range": "2.56 eV, 76% of their mean size (0.41 eV without RPBE)", "signs": "agree"}, "mean_of_all_copies_eV": {"rev-vdW-DF2": 2.12, "r²SCAN+rVV10": 2.41, "optB88-vdW": 1.97, "RPBE": 4.26}, "in_rev-vdW-DF2": {"copies_by_their_bonds": {"N to 1 Mo and 2 Si": 4}, "bonds_to_the_slab_Å": {"N–Mo": "2.34 to 2.65", "N–Si": "1.79 to 1.87"}, "to_the_nearest_other_copy_Å": "3.47 to 3.49", "mean_bader_charge_e": -1.46, "work_function_eV": 2.95, "largest_move_of_a_slab_atom_Å": 0.55, "structure_Å": "C 10.71 3.24 2.89; C 10.27 2.00 2.10; C 11.04 0.78 2.61; C 8.79 1.74 2.29; N 10.55 2.23 0.63; C 3.95 -0.45 2.44; C 5.29 0.26 2.20; C 6.36 -0.78 2.59; C 5.39 1.46 3.14; N 5.48 0.74 0.74; C 1.81 2.62 2.49; C 2.04 4.08 2.14; C 3.32 4.59 2.83; C 0.88 4.95 2.62; N 2.24 4.23 0.65; C 7.14 4.72 2.99; C 7.25 6.05 2.26; C 6.01 6.89 2.58; C 8.49 6.81 2.76; N 7.38 5.81 0.76"}}, {"copies": 5, "per_nm²": 4.0, "each_further_copy_eV": {"rev-vdW-DF2": 4.03, "r²SCAN+rVV10": 4.49, "optB88-vdW": 3.7, "RPBE": 6.34, "range": "2.64 eV, 57% of their mean size (0.79 eV without RPBE)", "signs": "agree"}, "mean_of_all_copies_eV": {"rev-vdW-DF2": 2.5, "r²SCAN+rVV10": 2.83, "optB88-vdW": 2.32, "RPBE": 4.68}, "in_rev-vdW-DF2": {"copies_by_their_bonds": {"N to 1 Mo and 2 Si": 3, "N to 2 Si": 1, "N to 1 Si": 1}, "bonds_to_the_slab_Å": {"N–Mo": "2.32 to 2.35", "N–Si": "1.63 to 1.84"}, "to_the_nearest_other_copy_Å": "3.14 to 3.30", "mean_bader_charge_e": -1.41, "work_function_eV": 3.36, "largest_move_of_a_slab_atom_Å": 0.7, "structure_Å": "C 3.27 3.36 2.68; C 3.85 2.08 2.11; C 2.87 0.97 2.33; C 5.15 1.71 2.84; N 4.11 2.30 0.62; C 6.86 7.81 2.65; C 5.45 7.50 2.14; C 4.83 6.22 2.64; C 4.58 8.66 2.61; N 5.51 7.46 0.63; C 9.82 4.46 2.82; C 8.67 3.80 2.05; C 7.38 4.38 2.59; C 8.63 2.30 2.22; N 8.82 4.14 0.58; C -0.95 7.21 2.75; C 0.48 6.70 2.64; C 0.61 5.46 3.53; C 1.45 7.77 3.13; N 0.74 6.29 1.24; C -0.09 0.01 3.29; C -0.49 1.49 3.50; C -1.88 1.47 4.17; C 0.45 2.12 4.57; N -0.43 2.27 2.27"}}, {"copies": 6, "per_nm²": 4.8, "mean_of_all_copies_eV": {"rev-vdW-DF2": 3.16, "r²SCAN+rVV10": 3.52, "optB88-vdW": 2.98, "RPBE": 5.46}, "in_rev-vdW-DF2": {"copies_by_their_bonds": {"N to 1 Mo and 2 Si": 4, "N to 1 Si": 2}, "bonds_to_the_slab_Å": {"N–Mo": "2.26 to 2.45", "N–Si": "1.62 to 1.84"}, "to_the_nearest_other_copy_Å": "2.89 to 3.02", "mean_bader_charge_e": -1.38, "work_function_eV": 3.61, "largest_move_of_a_slab_atom_Å": 1.24, "structure_Å": "C 3.55 9.38 4.12; C 4.95 9.04 3.60; C 5.25 7.54 3.79; C 5.90 9.79 4.59; N 5.04 9.37 2.19; C 7.18 5.24 2.53; C 8.20 4.14 2.24; C 7.69 2.73 2.50; C 9.26 4.35 3.34; N 8.68 4.27 0.78; C 4.77 3.45 2.43; C 4.00 2.27 1.89; C 2.55 2.32 2.26; C 4.61 0.98 2.37; N 4.12 2.35 0.41; C -0.10 7.67 2.84; C -1.04 6.89 1.95; C -0.90 5.39 2.07; C -2.42 7.31 2.39; N -0.84 7.28 0.50; C 10.90 1.74 2.59; C 11.82 0.63 2.14; C 11.24 -0.77 2.30; C 13.04 0.81 3.06; N 12.04 0.91 0.67; C 1.01 4.65 4.36; C 2.29 5.47 4.09; C 2.19 6.71 5.01; C 3.43 4.66 4.75; N 2.52 5.81 2.67"}}], "denser_layers": "The search stopped once further copies bound over 3.5 eV more weakly than a lone one on PET-MAD. Beyond 5 in the cell further copies bind over 3.5 eV more weakly than a lone one in rev-vdW-DF2, so those rows are forced packings. A real layer may saturate well before that, or take up more by rebuilding the face further.", "whether_the_methods_agree_on_further_copies": {"margin_eV": 0.05, "on_each_member's_sign": {"agree": 5, "disagree": 0}, "on_each_pair's_order": {"agree": 10, "disagree": 0}}, "doubts": ["Some of these results are doubtful; see the notes after them."], "notes_on_the_results": {"doubts": ["With 6 in the cell, atoms of the slab move by up to 1.2 Å, which the listed structures don't show. So those energies include a lifting of atoms or a rebuilding of the face, which wasn't searched for itself. They can lie several eV a cell above the lowest, so no further copy's energy is listed between such a row and the next."]}, "run_times": ["a search for a fragment's layers with the learned potential PET-MAD (168 atoms): 4,841 s on 16 vCPUs (AMD EPYC).", "anneals by molecular dynamics, and relaxations with a learned potential, and not DFT, 6 runs (98 to 168 atoms): 34 to 127 s each on one shared H100.", "relaxations with a learned potential, and not DFT, 6 runs (98 to 168 atoms): 1 to 3 s each on one shared H100.", "rev-vdW-DF2 relaxation of a slab in our DFT code, 23 runs (84 to 168 atoms): 23 to 278 s each on 16 vCPUs (AMD EPYC, Intel Xeon).", "rev-vdW-DF2 single point on a slab in our DFT code, with a search for lower electronic states, 8 runs (84 to 168 atoms): 18 to 926 s each on 16 vCPUs (AMD EPYC, Intel Xeon).", "r²SCAN+rVV10 single point on a slab in our DFT code, with a search for lower electronic states, 7 runs (84 to 168 atoms): 114 to 298 s each on 16 vCPUs (AMD EPYC, Intel Xeon).", "optB88-vdW single point on a slab in our DFT code, with a search for lower electronic states, 7 runs (84 to 168 atoms): 34 to 106 s each on 16 vCPUs (AMD EPYC, Intel Xeon).", "RPBE single point on a slab in our DFT code, with a search for lower electronic states, 7 runs (84 to 168 atoms): 23 to 170 s each on 16 vCPUs (AMD EPYC, Intel Xeon)."]}